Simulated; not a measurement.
{"formula": "AgIn2AsS2", "space_group": "I-4m2", "property": "surface energy and band edges", "of": {"face": "(1 0 0)", "termination": "AgIn2AsS2, with AgIn2AsS2 at 2.08 Å beneath it as cut"}, "method": {"name": "r²SCAN+rVV10 on a slab, with HSE06 for the band edges that are marked so", "program": "dft", "known_error": "In our tests on ten faces, ionisation energies were on average 0.4 eV off in HSE06 and 0.8 in r²SCAN, and up to 1.1 and 1.7 too low (MgO), and seven faces' affinities 0.3 and 0.4 eV off on average, and up to 0.9 and 1.2; the surface energy is untested."}, "notes": ["Those differ slightly, which adds to the error of any difference between the runs, and can by itself fail a check.", "The band edges given are the crystal's own.", "The surface stress is rough: in our test on one face of a metal, it went from 0.8 to 1.9 N/m with the mesh and the thickness.", "The cut breaks 2.7 Ag–S (2.54 Å), 2.7 In–As (2.60 Å) and 2.7 In–S (2.51 Å) bonds per nm², for the two new faces together.", "The slab is bare and stoichiometric. A learned potential (PET-OMat) chose its cut and starting positions, from which r²SCAN+rVV10 relaxed it, with its middle held. A reconstruction may have been missed.", "The remaining notes are on the crystal's structure and ground state.", "r²SCAN+rVV10 puts Cu's and Ag's filled d levels too high, so such a compound's gap is typically 0.6 to 1.1 eV too narrow, and can close."], "caution": "Some of these results are doubtful; see the notes after them.", "values": {"surface_energy_J_per_m2": 0.63, "ionisation_energy_eV": 5.38, "electron_affinity_eV": 5.14, "ionisation_energy_hse06_eV": 5.7, "electron_affinity_hse06_eV": 4.9, "work_function_eV": 4.8, "gap_at_face_eV": 0.0, "tensile_surface_stress_averaged_over_directions_N_per_m": 0.4, "outer_atoms_move_out_from_slab_middle_A": {"S": {"least": -0.03, "greatest": 0.37}, "Ag": -0.72, "In": {"least": -0.54, "greatest": -0.44}, "As": 0.39}}, "structure": {"cell": {"a": 4.153, "c": 17.762}, "sites": [["Ag", "2a", 0, 0, 0], ["In", "4e", 0, 0, 0.3378], ["As", "2c", 0, 0.5, 0.25], ["S", "4f", 0, 0.5, 0.5826]], "relaxed_in": "r²SCAN+rVV10", "starting_structure": "a calculated one, made by putting other elements into a structure from the Materials Project or the Crystallography Open Database and relaxing it with the learned potential PET-OMat", "slab": {"atoms": 48, "thickness_A": 16.6, "surface_cell": {"a": 4.15, "b": 17.76, "gamma": 90.0}}}, "ground_state": {"method": "r²SCAN+rVV10", "program": "dft", "energy_above_hull_meV_per_atom": 54, "magnetic_order": "none"}, "notes_on_the_results": {"notes": ["The face has states of its own at the Fermi level. Moments or a larger reconstruction could open a gap and lower the energy.", "In the slab's middle the Fermi level lies 0.3 eV above the crystal's gap. In a thick crystal, charge would pass between the face and the inside and bend the bands, so the ionisation energy and the affinity may be too high by about as much.", "HSE06 was run on a mesh that is coarse for a slab with no gap, so its band edges are less sure."]}, "run_times": {"this_property": ["The learned potential PET-OMat, first guess at the structure, which DFT may not use (6 atoms): 10 s on 4 vCPUs (Intel Xeon).", "The learned potential PET-OMat, screening and relaxations of candidate slabs, 3 runs (at most 128 atoms): from 27 s (1 face) to 3.7 min (13 faces) on 16 vCPUs (AMD EPYC), summing to 4.7 min.", "r²SCAN+rVV10 relaxation in a fixed cell (24 atoms, 16 k-points, cell with vacuum, 5 steps): 84 s on 4 vCPUs (Intel Xeon Platinum 8175M).", "r²SCAN+rVV10 relaxation in a fixed cell, 6 runs (cell with vacuum): from 28 s (36 atoms, 16 k-points, 2 steps) to 2.6 min (48 atoms, 27 k-points, 6 steps) on 16 vCPUs (AMD EPYC), summing to 7.0 min.", "r²SCAN+rVV10 single point, 4 runs: from 23 s (24 atoms, 9 k-points, cell with vacuum) to 36 s (6 atoms, 255 k-points) on 4 vCPUs, summing to 1.9 min.", "r²SCAN+rVV10 single point, 8 runs: from 17 s (30 atoms, 6 k-points, cell with vacuum) to 2.6 min (48 atoms, 56 k-points, cell with vacuum) on 16 vCPUs (AMD EPYC), summing to 7.9 min.", "r²SCAN+rVV10 single point with band energies, 3 runs (cell with vacuum): from 51 s (36 atoms, 25 k-points, bands at 28 k-points) to 4.0 min (48 atoms, 56 k-points, bands at 21 k-points) on 16 vCPUs (AMD EPYC), summing to 6.4 min.", "r²SCAN+rVV10 single point with band energies (6 atoms, 147 k-points, bands at 1 k-point): 8 s on 4 vCPUs (AMD EPYC).", "HSE06 single point (6 atoms, 147 k-points): 17 s on 16 vCPUs (AMD EPYC).", "HSE06 single point, 4 runs: from 39 s (6 atoms, 147 k-points) to 22 min (30 atoms, 10 k-points, cell with vacuum) on 16 vCPUs, summing to 46 min.", "HSE06 single point with band energies (6 atoms, 147 k-points, bands at 3 k-points): 37 s on 16 vCPUs (AMD EPYC).", "Together these used 20 vCPU-hours.", "These runs were for 3 cuts of its faces together."]}}